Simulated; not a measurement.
{"formula": "TlMnInI4", "space_group": "P2_1/m", "property": "refractive index and optical absorption", "method": {"name": "r²SCAN+U+rVV10 by independent particles, moved to HSE06's gap, without excitons, local fields, phonons or spin–orbit coupling", "program": "dft", "known_error": "We have no test on magnets, and in our tests on 54 other crystals with direct gaps over 1.2 eV, it missed the refractive index measured below the gap by 3% on average."}, "notes": ["In a magnet one shift for all transitions is crude, and those within an ion's own shell, which colour many such crystals, are missing. If p, d or f levels of Tl and I form a band edge, spin–orbit coupling mixes them, which can brighten a weak or forbidden transition, though not one that parity forbids, and can shrink the spread between polarisations.", "Spin–orbit coupling, which is left out, narrows the band gap by an estimated 0.28 eV, and may move the onsets by as much.", "The onsets share the error of HSE06's gap. In our tests on 44 magnetic insulators of 3d metals, HSE06 missed the measured gap, mostly an edge of absorption, by 0.7 eV on average, and was usually too wide.", "Coordinates of k are in the reciprocal axes of the conventional cell.", "The remaining notes are on the crystal's structure and ground state.", "In our tests on five chlorides and bromides, the gap in r²SCAN with a U was up to 1.5 eV too narrow.", "With spin–orbit coupling a gap in r²SCAN+U+rVV10 is usually too narrow, so it needn't be nearer the real one than the gap without.", "r²SCAN+U+rVV10 can choose the wrong magnetic order, or give one to a crystal that really has none."], "structure": {"cell": {"a": 7.826, "b": 7.954, "c": 9.307, "beta": 107.4}, "sites": [["Tl", "2e", 0.2322, 0.25, 0.0575], ["Mn", "2e", 0.771, 0.25, 0.1959], ["In", "2e", 0.2359, 0.25, 0.5588], ["I", "2e", 0.5772, 0.25, 0.3913], ["I", "2e", 0.5848, 0.25, 0.9008], ["I", "4f", -0.0111, 0.0073, 0.7392]], "relaxed_in": "r²SCAN+U+rVV10 (U = 1.7 eV on Mn)", "starting_structure": "a calculated one from the Alexandria database"}, "values": {"refractive_index_at_long_wavelengths": 2.29, "electronic_permittivity": 5.25, "refractive_index_at_589_nm": 2.45, "refractive_index_at_589_nm_by_polarisation": {"along b": 2.36, "perpendicular to the bc plane": 2.45, "along c": 2.53}, "birefringence_at_long_wavelengths": 0.139, "birefringence_at_589_nm": 0.175, "abbe_number": 11, "onset_of_direct_absorption_at_1_per_μm_eV": 3.3, "onset_above_band_gap_eV": 0.21, "onset_of_direct_absorption_at_10_per_μm_eV": 3.59, "direct_absorption_at_589_nm_per_μm": 0, "efficiency_of_an_ideal_solar_cell_0.5_μm_thick_by_direct_absorption_percent": 2.4}, "ground_state": {"method": "r²SCAN+U+rVV10", "program": "dft", "energy_above_hull_meV_per_atom": 45, "magnetic_order": "antiferromagnetic"}, "notes_on_the_results": {"notes": ["Every transition is moved up by 0.38 eV, which makes the least direct gap 3.10 eV, as in HSE06. That is also its band gap.", "The transition across r²SCAN+U+rVV10's least direct gap, at the zone-boundary point k = (0.5, 0, 0), is weak: its Kane energy 2|p|²/m is 0.59 eV, as a mean over polarisations. The first transition at that point whose mean Kane energy is 1 eV or more lies 0.10 eV higher.", "Some polarisation reaches 1 per μm at 3.20 eV, and at 3.40 eV all of them do, a spread of 0.19 eV. The first polarisation lies along a and the last along c, 74° apart.", "Up to 10 eV, the mean ε₂, smoothed by 0.1 eV, has a peak of 10 at 4.8 eV.", "Sunlight (AM1.5G) offers 1.4 mA/cm² above the band gap of 3.10 eV, of which a film 500 nm thick on a mirror, with no reflection at its front, absorbs 0.9. With only the radiative loss of a perfect absorber with that gap, a film's efficiency would be 2.4%."]}, "run_times": {"this_property": ["HSE06 single point with band energies (14 atoms, 18 k-points, bands at 9 k-points, spin-polarised): 75 s on 16 vCPUs (AMD EPYC).", "PBEsol+U single point (14 atoms, 6 k-points, spin-polarised): 24 s on 4 vCPUs (Intel Xeon).", "HSE06 single point (14 atoms, 18 k-points, spin-polarised): 83 s on 16 vCPUs (Intel Xeon).", "r²SCAN+U+rVV10 single point with independent-particle optics (14 atoms, 72 k-points, 36-point k-mesh for the optics, 212 bands, k·p interpolation between the k-points, spin-polarised): 2.5 min on 16 vCPUs (Intel Xeon).", "r²SCAN+U+rVV10 single point with independent-particle optics (14 atoms, 72 k-points, 1 k-point for the optics, 47 empty bands, spin-polarised): 78 s on 16 vCPUs (AMD EPYC).", "Together these used 1.7 vCPU-hours."]}}